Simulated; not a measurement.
{"formula": "KAuSe", "space_group": "Cmcm", "property": "point defect", "of": {"defect": "N on Se's site"}, "method": {"name": "HSE06 supercell at one k-point, with the atoms held where r²SCAN+rVV10 left them after a search in PBEsol, and corrected for its size", "program": "VASP 6.6.1, with our DFT code for the band gap and the permittivities, and pydefect 0.10.1 for the correction"}, "notes": ["Charges from +1 to −1 were calculated, in a supercell of 48 atoms whose images lie 12.3 Å apart. There, at one mean-value k-point, away from Γ, VASP relaxed eight defect structures with PBEsol, and then, with r²SCAN+rVV10, the best at each charge that the defect held. A relaxation stops, often at its first step in the second functional, once it is predicted to gain under 4 meV more in the first or 8 meV in the second, and that gain is counted. One that runs out of steps may have up to 50 meV left. The size correction (after Kumagai and Oba) uses a static permittivity of 5.5 to 10.7 by axis.", "Only the nearest neighbours are listed, so longer bonds may be left out.", "The remaining notes are on the crystal's structure and ground state.", "The gap in r²SCAN+rVV10 is typically 20 to 30% too narrow, by our tests.", "With spin–orbit coupling a gap in r²SCAN+rVV10 is usually too narrow, so it needn't be nearer the real one than the gap without."], "caution": "Some of these results are doubtful; see the notes after them.", "values": {"host_band_gap_eV": 2.74, "stable_charges": [0, -1], "transition_levels": [{"charges": "0/-1", "above_valence_band_eV": 1.74, "below_conduction_band_eV": 0.99}]}, "structure": {"cell": {"a": 6.413, "b": 8.099, "c": 6.593}, "sites": [["K", "4c", 0, 0.3641, 0.25], ["Au", "4a", 0, 0, 0], ["Se", "4c", 0, 0.7785, 0.25]], "relaxed_in": "r²SCAN+rVV10", "starting_structure": "a measured one from the Crystallography Open Database"}, "ground_state": {"method": "r²SCAN+rVV10", "program": "our DFT code", "energy_above_hull_meV_per_atom": 0, "magnetic_order": "none"}, "notes_on_the_results": {"notes": ["VASP then ran HSE06 on three of the defect's structures and on the perfect cell, with the atoms held. Those are the states that were stable in r²SCAN or might become so, and the hybrid hasn't tested any other charge. The valence-band top is the perfect cell's highest level, moved by r²SCAN's step from its k-point to the true top, and the gap of 2.7 eV is HSE06's by our DFT code. These values leave out spin–orbit coupling, which narrows the ground state's gap by 0.12 eV.", "As the Fermi level rises through the gap, the defect's charge goes from 0 to −1. (0/−1) lies 1.74 eV above the valence-band top and 0.99 eV below the conduction-band bottom. No positive state was found to be stable in the gap (though the crossing (+1/0) lies only 0.45 eV inside the valence band).", "Counting from the valence-band top, the study from r²SCAN+rVV10's energies, in the same gap, has (0/−1) at 1.64 eV.", "At a charge of −1, it has 2 Au at 2.03 Å and 3 K at 2.92 to 3.24 Å, where Se had 2 Au at 2.44 Å and 3 K at 3.28 to 3.36 Å, and lies 0.3 Å off the site. At a charge of 0, with one unpaired electron and 72% of the atoms' spin on one N, it has 2 Au at 2.00 Å and 2 K at 2.99 to 3.02 Å, where Se had 2 Au at 2.44 Å and 3 K at 3.28 to 3.36 Å (of which 1 K is now 3.65 Å away), and lies 0.5 Å off the site.", "At a charge of +1 at least one starting structure didn't settle, or rearranged the whole cell, and is left out.", "HSE06 often makes so wide a gap too narrow, by a few tenths of an eV or, in the widest, by over 2 eV, so levels may lie further from one edge or both than is given, and one just inside the true gap may be missed."], "on_the_method": {"known_error": "Only two deep acceptors' levels were checked, which were 0.06 and 0.13 eV deeper than measured."}}, "run_times": {"this_property": ["Our DFT code, r²SCAN single point, 2 runs (6 atoms): 7 s (60 k-points) and 9 s (216 k-points) on 4 vCPUs (AMD EPYC).", "Our DFT code, r²SCAN single point with band energies, 3 runs (6 atoms, 60 k-points): from 7 s (bands at 16 k-points) to 11 s (bands at 76 k-points) on 4 vCPUs (AMD EPYC), summing to 26 s.", "Our DFT code, HSE06 single point with band energies (6 atoms, 64 k-points, bands at 3 k-points): 45 s on 16 vCPUs (AMD EPYC).", "Our DFT code, r²SCAN single point with band energies (6 atoms, 180 k-points, bands at 4 k-points): 11 s on 4 vCPUs (AMD EPYC).", "Our DFT code, r²SCAN DFPT Γ-point phonons, permittivity and Born charges with their ground state (6 atoms, 108 k-points, further k-points of its own for the field's response): 31 s on 16 vCPUs (AMD EPYC).", "pydefect, finite-size charge corrections, 9 runs: 2 to 3 s each on 4 vCPUs, summing to 20 s.", "Its runs, timed or not, include those on the perfect crystal, and the semilocal search for the defect's structures."]}}